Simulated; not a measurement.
{"formula": "LaRu2GeN", "space_group": "Cmcm", "property": "electron–phonon coupling and superconductivity", "method": {"name": "Harmonic phonons and their coupling to the electrons by linear response in r²SCAN, without spin–orbit coupling, and then the isotropic Eliashberg equations, with an assumed μ* of 0.13, the conventional value (arXiv:cond-mat/9604124), which we take at the phonons' root mean square energy", "program": "dft", "known_error": "In our tests on 39 superconductors it gave 0.3 to 5.5 times the measured transition temperature, and typically 1.3 times, on 20 its λ was typically 1.5 times the value inferred from experiment, and a few metals that hardly superconduct, or don't, got transitions of up to 12 K."}, "notes": ["The mesh of phonons stands for a supercell 11 Å wide. The electrons' smearing of 0.4 eV, with which the phonons were calculated, can hide a weak charge-density wave. For the sums over the Fermi surface, the phonons and their coupling were interpolated onto a much denser mesh.", "With an eighth of the points on the mesh for the Fermi surface, λ comes out within 1%, and the transition within 0.1 K. The full mesh's density of states is within 3% of the converged one. The phonons' own mesh wasn't refined. At q = (0, 1, 0), q = (0, 1, 0.5), q = (0.5, 0.5, 0) and q = (0.5, 0.5, 0.5) in the reciprocal axes of the cell that is given, where a distortion would double the primitive cell, the phonons are merely interpolated, so an instability there could be missed.", "Our own script gets the gap at 0 K, which is Δ and not 2Δ, from the isotropic transition by Mitrović's fit, the coherence length from that gap, and the penetration depth from λ and the plasma energy, as means over directions for a crystal without defects."], "caution": "Some of these results are doubtful; see the notes after them.", "values": {"electron_phonon_coupling_lambda": 0.39, "lambda_by_the_element_that_moves": {"La": 0.08, "Ru": 0.15, "Ge": 0.06, "N": 0.1}, "three_lowest_branches_share_of_lambda_percent": 16, "most_strongly_coupled_share_of_the_zone_that_gives_half_of_lambda_percent": 46, "superconducting_temperature_K": 0.33, "superconducting_temperature_at_other_mu_star_K": {"0.10": 0.8, "0.16": 0.1}, "superconducting_temperature_anisotropic_K": 0.38, "superconducting_temperature_by_mcmillans_formula_K": 0.38, "superconducting_temperature_by_allen_and_dynes_formula_K": 0.39, "superconducting_gap_meV": 0.05, "london_penetration_depth_nm": 68, "coherence_length_nm": 1200, "sommerfeld_coefficient_with_phonon_enhancement_mJ_per_K2_per_mol_of_formula_units": 7.6, "states_of_both_spins_at_fermi_level_per_eV_per_atom": 0.47, "plasma_energy_eV": 3.4, "root_mean_square_fermi_speed_1e6_m_per_s": 0.4, "coupling_weighted_logarithmic_mean_phonon_energy_meV": 21, "coupling_weighted_root_mean_square_phonon_energy_meV": 30, "lambda_times_mean_square_phonon_energy_meV2": 350, "phonon_energy_below_which_half_of_lambda_lies_meV": 18, "highest_phonon_energy_meV": 98}, "structure": {"cell": {"a": 3.956, "b": 11.319, "c": 7.273}, "sites": [["La", "4c", 0, 0.4503, 0.25], ["Ru", "8f", 0, 0.1617, 0.0551], ["Ge", "4c", 0, 0.7286, 0.25], ["N", "4a", 0, 0, 0]], "relaxed_in": "r²SCAN", "starting_structure": "a calculated one from the Alexandria database"}, "ground_state": {"method": "r²SCAN", "program": "dft", "energy_above_hull_meV_per_atom": 16, "magnetic_order": "none"}, "notes_on_the_results": {"notes": ["The anisotropic transition temperature is from equations that let the gap vary over the Fermi surface, and follow the density of states away from the Fermi level. At a quarter of that temperature, the middle 90% of the states at the Fermi level have gaps of 0.039 to 0.071 meV, a spread of 59% of their mean. With a transition under 1 K, that spread is unsure, and isn't among the values."]}, "run_times": {"this_property": ["r²SCAN single point, 2 runs (10 atoms): 5 s (72 k-points) and 26 s (540 k-points) on 4 vCPUs (Intel Xeon).", "r²SCAN relaxation (10 atoms, 240 k-points, 2 steps): 7 s on 16 vCPUs (Intel Xeon).", "r²SCAN DFPT electron–phonon coupling with its ground state, Boltzmann resistivity and Eliashberg equations (10 atoms, 270 k-points, 10-point q-mesh, 5,120-point fine k- and q-mesh): 64 min on 60 vCPUs (Intel Xeon).", "Together these used 64 vCPU-hours."]}}